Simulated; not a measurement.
{"film": "Mo", "face": "Mo(110)", "precursor": "MoOCl3", "co_reactants": ["NH3", "H2"], "about": "A calculated cycle of thermal atomic layer deposition (ALD), in growth on one face of the film itself, so it says nothing of nucleation on another material. Its values are calculated, and use a measurement only where they say so. The precursor and the process may never have been tried, and volatility wasn't calculated. * marks an adsorbed species, (g) a gas and (s) a solid. Formulas show which atoms are joined, and no multiple bonds.", "caveat": "In rev-vdW-DF2's tests of this slab with Cl, CO and an adatom, a finer k-mesh than the energies' moved an energy of adsorption by up to 0.03 eV (1.5%), a wider cell (where the site was the same) by 0.02 eV (0.8%), and more held layers by 0.02 eV (0.9%), where the percentages are of those energies' mean size.", "series": ["Thermal ALD on Mo(110) with NH3 and then H2, in which the metal's precursor changes", "Thermal ALD on Mo(110) from MoOCl3, in which the co-reactant changes", "Thermal ALD from MoOCl3 and NH3 and then H2, in which the film or its face changes"], "conditions": "MoOCl3 at 10 Pa for 2 s, then NH3 at 100 Pa for 10 s, then H2 at 100 Pa for 10 s, each followed by 5 s in vacuum. Single MoOCl3 units are in equilibrium with larger molecules, which are taken to land as such units with no barrier.", "method": {"slab": "The slab was cut from the crystal at rev-vdW-DF2's lattice (a = 3.149 Å), and is 6.7 Å thick, with its lowest 50% of atoms held.", "dft": "Plane-wave PAW DFT in our DFT code. Each adsorbed fragment and each step was calculated alone on a slab about 11 to 14 Å wide. Learned potentials proposed poses and paths, and rev-vdW-DF2 gave the structures and the adsorbates' harmonic vibrations. r²SCAN+rVV10, optB88-vdW and RPBE are single points on those. optB88-vdW is close kin to rev-vdW-DF2, so their agreement shows little. RPBE has no dispersion, and can leave a molecule unbound on those structures, which acts as a false barrier to its landing, so its kinetics means little for bulky precursors.", "network": "The steps were listed by rule: the loss of each ligand, the scissions of small fragments, chosen transfers of H and of ligands, and the ways to volatile products. A step outside that list may be faster. A metal complex or silane that any of our cycles doses is taken only in the pose in which it lands, even where a step makes it on the face. Some have a form that is lower by 0.2 to about 2 eV, so such a step can be far too slow.", "rates": "Harmonic transition-state theory, on the adsorbates' own modes less a saddle's lowest, with those under 50 cm⁻¹ raised to that, and ideal gases with their full entropy. There's no tunnelling, and equivalent paths count once. Diffusion and a molecule's landing in its adsorbed state are assumed to have no barrier. An atom joins or leaves a solid, with no barrier, as a bare adatom. On a flat face a lone one usually lies well above the solid, so the last ligand may leave more easily at a real step or island. A metal atom can also do so with one of the face's O, as at a kink, and in a further run with one halogen. Either can give etching, which may or may not be real. Where DFT's layers of a compound film's own elements, or of Al or Zn, gather into islands, atoms also pass straight between those and the solids, which can speed etching as well as growth, though a step's values are a lone adatom's. Other atoms first have to leave theirs.", "simulation": "Our own mean-field rate equations, with 15 sites a nm² and nothing fitted to measurements, ran from the clean face for up to 100 cycles. Residues can go on building up for thousands, so even a growth that isn't marked as still changing may later fall, or stop. By-products never return, one with a metal, Si or B but no C or H leaves no faster than its vapour pressure in that functional allows (where it isn't also a reactant, and the calculated solids and 100 Pa of O2 can make it up; RPBE's is often many powers of ten above the others', and can give false etching), and the face keeps its structure. In a cycle, residues stay on top and block the face, and a solid that their chemical potentials favour is only noted. The precursor was also run by itself, on the steps that all its cycles on this face share, and once more with its metal's carbides, nitrides, oxides and phosphides free to grow and one atomic layer of the film within reach. Any carbon of its own can also become graphite, with no barrier, in a third such run, and in no other. In those three its own O, and its N except on a nitride, are crowded as its other fragments are. No other solid has a surface of its own, so the model can miss the growth of an oxide that ends a real window. The cycles ended sooner only where they repeated exactly, or were very slow to integrate. Any others are marked as still changing if their deposit varied by over 5% plus 0.005 atoms a nm² in the last 30, unless they swing. A swing's mean can depend on the time steps. Bare foreign adatoms that are under 1e-20 a site name no solid, unless the face also holds islands of them, or bare carbon chains.", "crowding": "A fragment's binding weakens as in DFT's layers of it, or of one with the same two or more atoms other than H, and steeply beyond the densest, which a small cell can make too sharp for a large ligand. Any other, and NH3, is raised by the layer's spreading pressure times its van der Waals footprint, and if it's volatile by at most its binding. Any attraction in DFT's layers is left out, unless single atoms gather into islands. A gas with a calculated vapour pressure counts as volatile above 1e-4 Pa, a sharp switch that can itself start or stop the growth. Only this cycle's own layers lend their curves, so another cycle on this face may crowd the same fragment differently. A molecule that may lie on top of the layer takes almost no room, so one that evaporates slowly can pile up past a layer. A metal complex's saddle is raised as its reactants are, and any other by the mean of its two sides. There are no hydrogen bonds between unlike species, so NH3 and H2O are hindered too much. In 5678 of our rev-vdW-DF2 calculations of a fragment or a saddle in a layer of another, made after this rule was chosen, the mean rise was 0.52 eV, and 0.80 eV by this rule, whose mean error was 0.50 eV (77% of the rises' mean size). 40% of those layers were of O, CO, Cl or F, and 75% on pure metals. A full layer can jam, since a step's products need their whole size in it, which can give a false lack of growth. Growth can be very sensitive to those sizes: making one residue 7% smaller cut one cycle's a hundredfold, and giving fragments that differ only in H their own sizes, in place of one, moved some onsets by over 200 K, in several functionals alike. The model also assumes that H crowds only H, that bare metal atoms crowd only each other, that a co-reactant's own O, N, halogen, Si, B, Al or Zn species crowd only each other (but for O beside a halide or oxide precursor), and that all the rest crowd each other. In DFT's layers those groups do crowd each other. The assumption stands in for a real layer's defects and for reactions on top of it, so the groups' amounts can add up to more than a real face holds. One further run has a single group."}, "checks_against_measurements": ["This model missed our pass mark against published processes (70% of each outcome right, and temperatures within 50 K, better than guessing their median and 75% in order). So did an earlier version, whose cases guided its changes. It ran at its own doses, on flat faces, and is fitted to no case, but wasn't built blind to any. Growth counted, self-limited or not, at any temperature that the paper tried, unless one foreign solid stayed favoured. The figures are rev-vdW-DF2's. Its new cases are too few for a pass. Of 6 processes that grew the metal, it grew it in 3, but all of those are just old cases with one more dose. In 6 that grew an oxide or a nitride, it grew no metal, but nothing else either. For 7 precursors, its temperatures of decomposition were a mean 219 K from the published ones (42% of the absolute temperature; +162 K with its sign), or 120 K (23%; +40 K) if their carbon can become graphite, against 85 K for guessing their median. Many of the published ones are only upper bounds, and one is disputed. On the old cases, which are no test of the changes, it grew the metal in 19 of the 24 that did (RPBE in 4, and rev-vdW-DF2 in 2 if every adsorbate crowds every other), and wrongly in 3 of the 11 that didn't. It was off by 78 K (16%; +58 K) in 18 lowest reported temperatures of growth, against 47 K for guessing, and by 267 K (50%; +255 K) in 8 of decomposition, or 126 K (24%; +37 K) with graphite, against 86 K. Temperatures outside 50 to 650 °C count as those ends, and without graphite 9 of the 15 precursors didn't decompose below 650 °C. Most of the processes that grew the metal burn the ligands of Ru, Rh or Ir, and none confirms the model's growth from a chloride, or of a silicide or an aluminide.", "Against the tabulated enthalpies of 26 whole reactions of 12 precursors (halides, carbonyls and RuO₄), for each molecule of precursor, the mean absolute error was 1.57 eV (47% of the mean size) in rev-vdW-DF2, 1.59 (47%) in r²SCAN+rVV10, 1.94 (57%) in optB88-vdW and 1.76 (52%) in RPBE. Every one was too far uphill in every method, so the methods' spread doesn't show this error. VASP repeated three of them in all but RPBE, and was a further 0.05 to 0.36 eV uphill (2% to 13% of the error). In rev-vdW-DF2, 93 differences between them of over 0.3 eV (5.1 on average) were 15% off, and 95% had the right sign. So rev-vdW-DF2 missed our pass mark (0.5 eV and 15%). For 3 that burn two precursors' ligands, the mean absolute error was 5.53 eV (8.9% of the mean size) in rev-vdW-DF2, 4.46 (7.1%) in r²SCAN+rVV10, 5.67 (9.1%) in optB88-vdW and 4.88 (7.8%) in RPBE. So rev-vdW-DF2 missed our pass mark (the same).", "Against 15 barriers of small molecules on Ru, Rh, Ir and NiAl, derived from measurements (three are those of functionals that match molecular beams, one of them RPBE), the mean absolute error was 0.41 eV (46% of the mean size) in rev-vdW-DF2, 0.50 (55%) in r²SCAN+rVV10, 0.35 (39%) in optB88-vdW and 0.16 (18%) in RPBE. On average rev-vdW-DF2 put the 7 from the gas 0.56 eV (77%) too low, the 5 splittings on the surface 0.29 eV (31%) too low and the 3 recombinations 0.28 eV (22%) too high. In rev-vdW-DF2, 29 differences between them of over 0.2 eV (0.87 on average) were 58% off, and 86% had the right sign. So rev-vdW-DF2 missed our pass mark (0.2 eV and 25%, with differences under 50% off and 85% right in sign). RPBE met it. Trends between faces are barely tested. No measured case had a halogen, a precursor or a large ligand, or was on Mo or a silicide.", "Against 9 binding energies of H, O and small molecules on Ru, Rh and Ir, derived from measurements, the mean absolute error was 0.33 eV (29% of the mean size) in rev-vdW-DF2, 0.49 (43%) in r²SCAN+rVV10, 0.33 (29%) in optB88-vdW and 0.29 (25%) in RPBE. In rev-vdW-DF2, all of them were too strong. RPBE's error is mostly that of NH₃ and two alkanes, which it binds too weakly or not at all. In rev-vdW-DF2, 7 differences between them of over 0.2 eV (0.61 on average) were 25% off, and 100% had the right sign. So rev-vdW-DF2 missed our pass mark (0.2 eV and 25%, with differences under 50% off and 85% right in sign). Trends between faces are barely tested. No measured case had a halogen, a precursor or a large ligand, or was on Mo or a compound."], "this_network": {"fragments": 36, "steps": {"with a saddle": 49, "with no saddle on their lowest proposed path": 4, "with an estimated top": 4, "dropped, since a fragment of theirs falls apart by itself": 4, "left out for want of a value": 1}, "layers": 9, "left_out": ["MoCl* + H* → Mo* + HCl*"]}, "how_steps_are_given": "Each functional's list is the reaction energy and the barrier (electronic, in eV), and log10 of the rate constant per second at 200, 300 and 400 °C. All are for the bare face, and count from reactants that lie apart, so crowding changes them. A rate is the constant times each reactant's coverage, and a landing's is for one site at its dose's pressure. The bonds and the prefactor are rev-vdW-DF2's, and the prefactor goes with the electronic barrier at 300 °C. The lists of fastest steps rank only scissions, chosen transfers and desorption, and not additions or most other reverse steps, which may be faster.", "cycle": {"simulation": "rev-vdW-DF2's at 275 °C", "outcome": "unlimited growth, with solid MoN favoured", "its last cycle's balance for each Mo atom, to two figures, without traces but with side reactions, which an endless supply of gas can make huge": "0.071 [MoOCl3]2(g) + 290000 MoOCl3(g) + 0.081 H2(g) + 0.14 NH3(g) → Mo(s) + 3.5 MoOCl4(g) + 140000 MoCl4(g) + 140000 MoO2Cl2(g) + 0.067 N2(g) + 0.57 HCl(g)", "doubt": "For its gases to leave at 275 °C, the model's crowding has to weaken their binding: MoO2Cl2's by at least 2.9 eV, MoCl4's by at least 3.6 eV and MoOCl4's by at least 4.0 eV. On a real face they may stay, or react in another way.", "route": "One closed route along that cycle's net flows, for one unit of Mo. Others run beside it, so its net reaction needn't be the balance. By rev-vdW-DF2's free energies, about 1e-2 Pa of each by-product would stop it, and the model lets none build up. On balance this route takes up no NH3 and H2.", "net": {"reaction": "6 MoOCl3(g) → Mo(s) + 4 MoOCl4(g) + MoO2Cl2(g)", "electronic energy, and free energy at 200, 300 and 400 °C with each gas at 1 bar, in eV": {"rev-vdW-DF2": [-1.16, 0.78, 1.17, 1.56], "r²SCAN+rVV10": [-0.24, 1.7, 2.09, 2.48], "optB88-vdW": [-0.93, 1.02, 1.4, 1.79], "RPBE": [0.4, 2.34, 2.73, 3.12]}, "agreement": "The functionals agree on the sign at 300 °C, where they differ by up to 1.56 eV, or 84% of its mean size.", "by_other_methods": {"about": "Enthalpy at 298 K, partly from measurement. The gases and the solid's free atoms are in each method, in Gaussians, with rev-vdW-DF2's vibrations. The atoms condense by their elements' measured enthalpies of sublimation (CRC Handbook, 2000), and a compound forms from its elements in rev-vdW-DF2. It has no spin–orbit coupling, whose lowering of a heavy atom would put deposition further downhill. No rate or simulation uses it. Against the tabulated enthalpies of 12 reductions of gaseous halides and oxides by H₂, the mean absolute error was 0.46 eV (20% of the mean size) in ωB97M-V, 0.55 (23%) in ωB97M(2) and 0.35 (15%) in CCSD(T). So ωB97M-V missed our pass mark (0.5 eV and 15%). On the 26 reactions by which the slabs' methods were checked, the mean absolute error was 0.72 eV (21% of the mean size) in ωB97M-V, 0.85 (25%) in ωB97M(2) and 0.32 (9.4%) in CCSD(T). On the 3 that burn ligands, the mean absolute error was 1.68 eV (2.7% of the mean size) in ωB97M-V, 1.68 (2.7%) in ωB97M(2) and 0.32 (2.1%) in CCSD(T) (on the 1 that gave a value). No scored case had Rh or Ir.", "enthalpy_at_25_°C_eV": {"CCSD(T)": -0.01, "ωB97M-V": 0.81, "ωB97M(2)": 0.04}}}, "doses": [{"dose": "MoOCl3", "sum": "6 MoOCl3(g) → Mo(s) + 4 MoOCl4(g) + MoO2Cl2(g)", "steps": [{"step": "MoOCl3(g) → MoOCl3*", "times": "6", "rev-vdW-DF2": [-5.36, 0.0, 3.7, 3.7, 3.7], "r²SCAN+rVV10": [-5.81, 0.0, 3.7, 3.7, 3.7], "optB88-vdW": [-5.28, 0.0, 3.7, 3.7, 3.7], "RPBE": [-3.18, 0.0, 3.7, 3.7, 3.7]}, {"step": "MoOCl3* → MoOCl2* + Cl*, with no saddle by assumption", "note": "Many starts of MoOCl3* fell apart as they relaxed on the learned potential PET-MAD, so the simulation lets it split and rejoin with no saddle, beside any path that has one. DFT didn't test that.", "reaction_energy_eV": {"rev-vdW-DF2": -0.36, "r²SCAN+rVV10": -0.29, "optB88-vdW": -0.4, "RPBE": -0.56}}, {"step": "MoOCl3* + Cl* → MoOCl4*", "times": "5", "rev-vdW-DF2": [1.06, 1.06, 1.4, 3.3, 4.7], "r²SCAN+rVV10": [1.11, 1.11, 0.9, 3.0, 4.4], "optB88-vdW": [1.06, 1.06, 1.3, 3.3, 4.7], "RPBE": [0.89, 0.89, 3.2, 4.9, 6.0], "bonds_at_the_saddle": "Mo–Cl 2.58 Å", "log10_prefactor": 12.7}, {"step": "MoOCl4* → MoCl4* + O*", "note": "In DFT further bonds parted beyond its top.", "rev-vdW-DF2": [-1.16, 0.16, 10.8, 11.0, 11.2], "r²SCAN+rVV10": [-1.18, 0.18, 10.5, 10.8, 11.0], "optB88-vdW": [-1.22, 0.12, 11.1, 11.4, 11.5], "RPBE": [-1.12, 0.12, 11.1, 11.3, 11.5], "bonds_at_the_saddle": "Mo–O 2.56 Å", "log10_prefactor": 12.4}, {"step": "MoOCl4* → MoOCl4(g)", "times": "4", "rev-vdW-DF2": [6.07, 6.07, -46.6, -35.5, -27.7], "r²SCAN+rVV10": [6.79, 6.79, -54.3, -41.8, -33.1], "optB88-vdW": [5.98, 5.98, -45.6, -34.7, -27.0], "RPBE": [3.88, 3.88, -23.3, -16.2, -11.3], "log10_prefactor": 17.9}, {"step": "MoCl4* → MoCl2* + 2 Cl*, with no saddle by assumption", "note": "Many starts of MoCl4* fell apart as they relaxed on the learned potential PET-MAD, so the simulation lets it split and rejoin with no saddle, beside any path that has one. DFT didn't test that.", "reaction_energy_eV": {"rev-vdW-DF2": -0.99, "r²SCAN+rVV10": -0.95, "optB88-vdW": -0.99, "RPBE": -1.17}}, {"step": "MoOCl2* + O* → MoO2Cl2*", "note": "In DFT further bonds parted beyond its top.", "rev-vdW-DF2": [0.33, 0.62, 5.9, 7.1, 7.9], "r²SCAN+rVV10": [0.31, 0.66, 5.4, 6.7, 7.5], "optB88-vdW": [0.39, 0.61, 6.0, 7.1, 7.9], "RPBE": [0.53, 0.61, 6.0, 7.1, 7.9], "bonds_at_the_saddle": "Mo–O 2.79 Å", "log10_prefactor": 12.5}, {"step": "MoO2Cl2* → MoO2Cl2(g)", "rev-vdW-DF2": [4.99, 4.99, -34.5, -25.3, -18.9], "r²SCAN+rVV10": [5.57, 5.57, -40.6, -30.4, -23.3], "optB88-vdW": [4.94, 4.94, -33.9, -24.9, -18.6], "RPBE": [2.88, 2.88, -12.0, -6.7, -3.1], "log10_prefactor": 18.6}, {"step": "MoCl2* → MoCl* + Cl*", "rev-vdW-DF2": [0.04, 0.38, 8.8, 9.5, 10.0], "r²SCAN+rVV10": [-0.01, 0.35, 9.1, 9.8, 10.2], "optB88-vdW": [0.06, 0.4, 8.6, 9.3, 9.9], "RPBE": [0.11, 0.49, 7.7, 8.6, 9.2], "bonds_at_the_saddle": "Mo–Cl 2.88 Å", "log10_prefactor": 12.8}, {"step": "MoCl* → Mo* + Cl*", "rev-vdW-DF2": [-0.3, 0.09, 11.7, 11.9, 12.0], "r²SCAN+rVV10": [-0.32, 0.08, 11.8, 12.0, 12.1], "optB88-vdW": [-0.28, 0.09, 11.7, 11.9, 12.0], "RPBE": [-0.19, 0.14, 11.2, 11.5, 11.6], "bonds_at_the_saddle": "Mo–Cl 2.72 Å", "log10_prefactor": 12.7}, {"step": "Mo* → Mo(s)", "reaction_energy_eV": {"rev-vdW-DF2": -1.12, "r²SCAN+rVV10": -1.18, "optB88-vdW": -1.03, "RPBE": -0.99}}]}]}, "competing_reactions": {"fastest_steps_of_each_reactant_and_ligand": {"MoOCl3*": [{"step": "MoOCl3* → MoOCl2* + Cl*, with no saddle by assumption", "values": "as above"}, {"step": "MoOCl3* → MoOCl2* + Cl*", "rev-vdW-DF2": [-0.36, 0.2, 10.3, 10.6, 10.9], "r²SCAN+rVV10": [-0.29, 0.24, 9.9, 10.3, 10.6], "optB88-vdW": [-0.4, 0.18, 10.5, 10.9, 11.1], "RPBE": [-0.56, 0.17, 10.6, 10.9, 11.1], "bonds_at_the_saddle": "Mo–Cl 3.12 Å", "log10_prefactor": 12.4}, {"step": "MoOCl3* → MoCl3* + O*", "note": "In DFT further bonds parted beyond its top.", "rev-vdW-DF2": [0.12, 0.57, 6.6, 7.6, 8.4], "r²SCAN+rVV10": [0.18, 0.62, 6.0, 7.2, 8.0], "optB88-vdW": [0.08, 0.53, 7.0, 8.0, 8.7], "RPBE": [-0.21, 0.46, 7.8, 8.6, 9.2], "bonds_at_the_saddle": "Mo–O 2.72 Å", "log10_prefactor": 12.6}, {"step": "MoOCl3* → MoOCl3(g)", "rev-vdW-DF2": [5.36, 5.36, -37.1, -27.3, -20.4], "r²SCAN+rVV10": [5.81, 5.81, -41.9, -31.3, -23.8], "optB88-vdW": [5.28, 5.28, -36.2, -26.6, -19.8], "RPBE": [3.18, 3.18, -13.8, -8.1, -4.1], "log10_prefactor": 19.8}], "NH3*": [{"step": "NH3* + N* → NH2* + NH*", "rev-vdW-DF2": [-0.63, 0.58, 7.3, 8.1, 8.7], "r²SCAN+rVV10": [-0.65, 0.62, 7.0, 7.8, 8.4], "optB88-vdW": [-0.62, 0.6, 7.1, 7.9, 8.5], "RPBE": [-0.45, 0.7, 6.1, 7.1, 7.8], "bonds_at_the_saddle": "N–H 1.22 Å, N–H 1.45 Å", "log10_prefactor": 13.2}, {"step": "NH3* → NH2* + H*", "rev-vdW-DF2": [-0.83, 0.76, 5.8, 6.9, 7.7], "r²SCAN+rVV10": [-0.9, 0.78, 5.7, 6.8, 7.6], "optB88-vdW": [-0.82, 0.82, 5.2, 6.4, 7.3], "RPBE": [-0.65, 0.92, 4.1, 5.5, 6.5], "bonds_at_the_saddle": "N–H 1.33 Å", "log10_prefactor": 13.6}, {"step": "NH3* → NH3(g)", "rev-vdW-DF2": [1.12, 1.12, 4.3, 6.2, 7.5], "r²SCAN+rVV10": [1.21, 1.21, 3.3, 5.4, 6.8], "optB88-vdW": [1.12, 1.12, 4.3, 6.2, 7.4], "RPBE": [0.67, 0.67, 9.1, 10.2, 10.8], "log10_prefactor": 16.0}], "H2*": [{"step": "H2* → 2 H*", "rev-vdW-DF2": [-1.01, 0.07, 12.9, 12.9, 13.0], "r²SCAN+rVV10": [-1.13, 0.05, 13.0, 13.1, 13.1], "optB88-vdW": [-0.99, 0.09, 12.7, 12.8, 12.8], "RPBE": [-0.95, 0.07, 12.9, 12.9, 12.9], "bonds_at_the_saddle": "H–H 1.02 Å", "log10_prefactor": 13.5}, {"step": "H2* → H2(g)", "rev-vdW-DF2": [0.4, 0.4, 10.5, 11.1, 11.6], "r²SCAN+rVV10": [0.49, 0.49, 9.5, 10.3, 10.9], "optB88-vdW": [0.35, 0.35, 11.0, 11.6, 11.9], "RPBE": [0.21, 0.21, 12.6, 12.8, 13.0], "log10_prefactor": 14.7}]}, "the_precursor_alone": {"about": "One dose and purge of the precursor on the clean face at 400 °C, in rev-vdW-DF2's simulation.", "gases_given_off_less_taken_up_per_nm2": {"MoOCl3(g)": -42000, "MoCl4(g)": 21000, "MoO2Cl2(g)": 21000, "MoOCl4(g)": 1.0, "MoOCl2(g)": 0.3, "MoCl3(g)": 0.089}, "left_on_each_nm2": {"O*": 8.6, "Cl*": 4.0}, "doubt": "For its gases to leave at 400 °C, the model's crowding has to weaken their binding: MoCl4's by at least 3.1 eV, MoO2Cl2's by at least 2.4 eV, MoOCl4's by at least 3.6 eV and MoOCl2's by at least 2.4 eV. On a real face they may stay, or react in another way.", "one_of_its_routes": "MoOCl3(g) → 1/2 MoCl4(g) + 1/2 MoO2Cl2(g)", "steps": [{"step": "MoOCl3(g) → MoOCl3*", "values": "as above"}, {"step": "MoOCl3* → MoOCl2* + Cl*, with no saddle by assumption", "times": "1/2", "values": "as above"}, {"step": "MoOCl3* + Cl* → MoOCl4*", "times": "1/2", "values": "as above"}, {"step": "MoOCl4* → MoCl4* + O*", "times": "1/2", "values": "as above"}, {"step": "MoCl4* → MoCl4(g)", "times": "1/2", "rev-vdW-DF2": [5.74, 5.74, -42.1, -31.6, -24.3], "r²SCAN+rVV10": [5.91, 5.91, -43.9, -33.1, -25.5], "optB88-vdW": [5.64, 5.64, -41.0, -30.7, -23.5], "RPBE": [3.59, 3.59, -19.2, -12.7, -8.2], "log10_prefactor": 18.9}, {"step": "MoOCl2* + O* → MoO2Cl2*", "times": "1/2", "values": "as above"}, {"step": "MoO2Cl2* → MoO2Cl2(g)", "times": "1/2", "values": "as above"}]}, "by_thermodynamics": {"about": "Each reactant's most favourable overall reaction by itself or with the film, whatever its rate, among the calculated solids and this network's gases, by rev-vdW-DF2's free energy at 300 °C.", "MoOCl3": {"reaction": "Mo(s) + MoOCl3(g) → 3/2 MoCl2(s) + 1/2 MoO2(s)", "electronic energy, and free energy at 200, 300 and 400 °C with each gas at 1 bar, in eV": {"rev-vdW-DF2": [-2.56, -1.25, -0.99, -0.74], "r²SCAN+rVV10": [-2.8, -1.49, -1.23, -0.97], "optB88-vdW": [-2.76, -1.45, -1.2, -0.94], "RPBE": [-0.93, 0.38, 0.64, 0.9]}, "agreement": "The functionals disagree on the sign at 300 °C, where they differ by up to 1.87 eV, or 184% of its mean size."}, "NH3": {"reaction": "2 Mo(s) + NH3(g) → Mo2N(s) + 3/2 H2(g)", "electronic energy, and free energy at 200, 300 and 400 °C with each gas at 1 bar, in eV": {"rev-vdW-DF2": [-0.29, -0.78, -0.82, -0.86], "r²SCAN+rVV10": [-0.12, -0.61, -0.64, -0.69], "optB88-vdW": [-0.35, -0.84, -0.88, -0.92], "RPBE": [0.37, -0.12, -0.16, -0.2]}, "agreement": "The functionals agree on the sign at 300 °C, where they differ by up to 0.72 eV, or 115% of its mean size."}, "H2": "none"}, "decomposition_in_the_gas": {"method": "Single points in Gaussian bases in our DFT code, on PBE0-D3(BJ) structures, for the single steps that a search with the learned potential OrbMol-v2 found likeliest. Saddles have transition-state theory's rates, and bonds that break without one a ceiling, from rejoining at every collision. The rates are for 10 Pa of the vapour in 100 Pa of N2, and are forward ones alone, so less is lost where the products rejoin. Surfaces, chains and routes of several steps aren't counted, and can be far faster. Against 5 measured rates of silanes' and aluminium alkyls' eliminations at high pressure, the rates were off by a mean factor of 18.1 in ωB97M-V, 19.8 in PBE0-D3(BJ) and 86.0 in r²SCAN-D4. As free-energy barriers, in ωB97M-V, 8 differences between them of over 0.2 eV (0.68 on average) were 29% off, and 100% had the right sign. So ωB97M-V missed our pass mark (tenfold, with differences under 50% off and 85% right in sign). No transition metal's rate was checked, nor the slowing at low pressure. These rates aren't in the simulation.", "MoOCl3": {"fastest_at_400_°C": "MoOCl3 → MoOCl2 + Cl", "doubts": ["Some of these results are doubtful; see the notes after them."], "log10 of a ceiling on the calculated channels' forward rate per second at 200, 300 and 400 °C": {"ωB97M-V": [-18.6, -13.0, -9.1], "PBE0-D3(BJ)": [-19.8, -13.9, -9.9], "r²SCAN-D4": [-22.2, -15.8, -11.4], "ωB97M(2)": [-19.8, -13.9, -9.8], "CCSD(T)": [-18.5, -12.8, -9.0]}, "notes_on_the_results": {"doubts": ["The splitting of Mo2O2Cl6 isn't counted as decomposition. In ωB97M-V, 31.3% of the formula units in 10 Pa are single MoOCl3 at 100 °C, and 100% at 400 °C. The total lacks their reactions with each other, and the oligomers' own channels."]}}, "NH3": {"fastest_at_400_°C": "NH3 → NH2 + H", "log10 of a ceiling on the calculated channels' forward rate per second at 200, 300 and 400 °C": {"ωB97M-V": [-38.2, -29.6, -23.6], "PBE0-D3(BJ)": [-36.8, -28.6, -22.7], "r²SCAN-D4": [-36.3, -28.1, -22.3], "ωB97M(2)": [-38.4, -29.8, -23.8], "CCSD(T)": [-37.9, -29.4, -23.5]}}, "H2": {"fastest_at_400_°C": "H2 → 2 H", "log10 of a ceiling on the calculated channels' forward rate per second at 200, 300 and 400 °C": {"ωB97M-V": [-39.8, -31.6, -25.8], "PBE0-D3(BJ)": [-38.0, -30.1, -24.5], "r²SCAN-D4": [-39.4, -31.3, -25.6], "ωB97M(2)": [-39.8, -31.6, -25.8], "CCSD(T)": [-40.2, -31.9, -26.1]}}}}, "simulated_growth": {"about": "Simulated every 25 °C. Growth is the metal's atoms a nm² in the last cycle, and counts from 0.15. It's unlimited, as in chemical vapour deposition, if it's over 30 or if a dose of the precursor by itself still deposits over a quarter as much after 200 to 1,900 s of it, on the shared steps, which lack any traps or routes that this cycle's add. That deposit may then still be changing, by tenfold or more. What one reactant deposits otherwise is named at about that share, and etching is a net loss of the metal. Such rates assume an endless supply of gas. Self-limited growth needn't be saturated, since the cycle may clear the residues that stop a reactant by itself. A window is where growth is self-limited, the metal's share of the deposit is within 9 at.% of the film's, the precursor doesn't go on depositing with its residues, and no foreign solid is named. One is named only if it's favoured at the end of every dose (in unlimited growth, of the precursor's), among the elements and the incomplete set of compounds, nearly all binary, that were calculated. The face also has to hold over one atom a nm² of each of its foreign elements, even if only in whole ligands, so a solid may be favoured within a window too. Of several, the one that gains most for each of its atoms is named, though another may be more stable. Wherever growth passed those tests as self-limited, up to five cycles were also run with the precursor's dose 100 times as long, and likewise with that of any co-reactant with Al or Zn. The precursor's part of a deposit is its metal, and that co-reactant's is all the rest. Unless that part was then under 4.5 atoms a nm², or under 7.5 times the usual growth, whole runs followed with the dose 10 and 100 times as long, and one that swings gives its mean. A rise from one length to the next is steep if each usual dose's length adds over 0.15 atoms a nm², and over a quarter of the usual growth. Growth doesn't count as self-limited where that part passes 45 atoms a nm² (80 for the precursor on a metal, with a co-reactant of Si or B, or with one of Al or Zn where the precursor alone deposits under 0.15) with or after a steep rise, even if it then levels off. Where the hundredfold dose gave under 45, but over 13.5 and over 22.5 times the usual growth, a dose 1,000 times as long was run too, which counts only if its own rise is steep. All those runs start from the clean face, which a longer dose can poison sooner, so a rise can be missed. The amounts are given up to 400 °C, and not for the further runs. All four functionals put every checked deposition from a halide, a carbonyl or RuO4 too far uphill, by about half of its enthalpy's mean size, so a lack of growth, or etching, may be false even where they agree.", "doubt": "MoCl3 or MoCl4 or MoOCl2 leaves as fast as its vapour pressure in the model allows at 50 to 150 and 350 to 375 °C in optB88-vdW. That rate is an upper bound, and the pressure can be several powers of ten off, so any etching, onset or end of growth there is unsure. Growth counts as self-limited at 425 to 650 °C in rev-vdW-DF2; 400 to 575 °C in optB88-vdW, though it's unlimited at a lower temperature. Only thresholds tell the two apart, so it may still rise in step with the dose. Up to 400 °C the film is etched as MoO2Cl2 in only some functionals (325 to 350 °C in RPBE), so that may be their error. Up to 400 °C the film is etched as MoCl4 in only some functionals (375 to 400 °C in RPBE), so that may be their error. Near or below the simulated amounts of O*, DFT's layers rebuild the face or react, so their saturation is unsure, and a real face may go on reacting.", "rev-vdW-DF2": {"outcomes": {"50 to 250 °C": "no growth of Mo, with solid MoN favoured", "275 to 400 °C": "unlimited growth, with solid MoN favoured", "425 °C": "self-limited growth, with solid Mo2N favoured", "450 to 650 °C": "self-limited growth"}, "°C": [100, 150, 200, 250, 300, 350, 400], "Mo in a cycle": [0, 0, 0.006, 0.13, 0.18, 0.28, 0.59], "Mo from the precursor alone": [0, 0, 0.0059, 0.13, 0.14, 0.14, 0.18], "at_250_°C_where_the_cycles_give_no_growth": {"left_on_each_nm2": {"N*": 12, "O*": 11, "Cl*": 2.3}, "most_limiting_step": "MoOCl4* → MoOCl4(g), in the dose and purge of MoOCl3. Its barrier on the bare face is 6.07 eV. Made ten times faster both ways, it raises the growth a few cycles later from 0.13 to 0.84, the most of 12 tried that pile up no residue. Over the last 20 of 200 more cycles the mean growth is 0.84 with that haste, and 0.13 without."}}, "r²SCAN+rVV10": {"outcomes": {"50 °C": "no growth of Mo", "75 to 150 °C": "no growth of Mo, with solid MoN favoured", "175 to 200 °C": "no growth of Mo, with solid MoO2 favoured", "225 to 450 °C": "no growth of Mo, with solid MoN favoured", "475 to 650 °C": "no growth of Mo"}, "°C": [100, 150, 200, 250, 300, 350, 400], "Mo in a cycle": [0, 0, 0, 0, 0, 0, 0], "Mo from the precursor alone": [0, 0, 0, 0, 0, 0, 0], "at_400_°C_where_the_cycles_give_no_growth": {"left_on_each_nm2": {"O*": 14, "N*": 10}}}, "optB88-vdW": {"°C": [100, 150, 200, 250, 300, 350, 400], "Mo in a cycle": [0, 0, 0.0056, 0.071, 0.1, 0.2, 0.4], "Mo from the precursor alone": [0, 0.0054, 0.0056, 0.067, 0.069, 0.081, 0.076], "atoms a nm² in a cycle with longer doses of MoOCl3": {"400 °C": {"times as long": [1, 10, 100], "Mo": [0.4, 1.1, 7.9]}}, "at_325_°C_where_the_cycles_give_no_growth": {"left_on_each_nm2": {"O*": 10, "N*": 9.5, "Cl*": 2.2}, "most_limiting_step": "MoOCl4* → MoOCl4(g), in the dose and purge of MoOCl3. Its barrier on the bare face is 5.98 eV. Made ten times faster both ways, it raises the growth a few cycles later from 0.13 to 0.61, the most of 18 tried that pile up no residue. Over the last 20 of 200 more cycles the mean growth is 0.61 with that haste, and 0.13 without."}}, "RPBE": {"outcomes": {"50 to 300 °C": "no growth of Mo", "325 to 650 °C": "etching"}, "°C": [100, 150, 200, 250, 300, 350, 400], "Mo in a cycle": [0, 0, 0, 0.027, 0.11, -0.45, -1.4], "Mo from the precursor alone": [0, 0, 0, 0, 0, 0, -2.0], "at_300_°C_where_the_cycles_give_no_growth": {"left_on_each_nm2": {"N*": 7.9, "O*": 5.1, "Cl*": 2.6}, "most_limiting_step": "Cl* + H* → HCl*, in the dose and purge of H2. Its barrier on the bare face is 2.33 eV. Made ten times faster both ways, it raises the growth a few cycles later from 0.11 to 0.24, the most of 21 tried that pile up no residue. Over the last 20 of 200 more cycles the mean growth is 0.24 with that haste, and 0.11 without."}}, "rev-vdW-DF2, if every adsorbate crowds every other": {"50 to 250 °C": "no growth of Mo", "275 to 350 °C": "no growth of Mo, with solid MoN favoured", "375 to 425 °C": "unlimited growth, with solid MoN favoured", "450 to 500 °C": "self-limited growth", "525 °C": "growth; the deposit rises steeply with a longer dose of MoOCl3, to several layers", "550 to 625 °C": "self-limited growth", "650 °C": "no growth of Mo"}, "rev-vdW-DF2, if a metal atom can join or leave the film with one halogen, as at a kink": {"50 to 250 °C": "no growth of Mo, with solid MoN favoured", "275 to 400 °C": "unlimited growth, with solid MoN favoured", "425 °C": "unlimited growth, with solid Mo2N favoured", "450 to 525 °C": "unlimited growth", "550 to 625 °C": "self-limited growth", "650 °C": "etching"}}, "one_simulated_cycle": {"about": "Cycle 100 of rev-vdW-DF2's simulation at 275 °C, on each nm². Only the largest amounts are given.", "doses": [{"dose": "MoOCl3", "gases_given_off_less_taken_up": {"MoOCl3(g)": -49000, "MoO2Cl2(g)": 24000, "MoCl4(g)": 24000, "MoOCl4(g)": 0.58, "[MoOCl3]2(g)": -0.012}, "left_after_its_purge": {"N*": 11, "O*": 8.8, "Cl*": 3.6}}, {"dose": "NH3", "gases_given_off_less_taken_up": {"H2(g)": 0.034, "NH3(g)": -0.023, "N2(g)": 0.0063}, "left_after_its_purge": {"N*": 11, "O*": 8.8, "Cl*": 3.6}}, {"dose": "H2", "gases_given_off_less_taken_up": {"HCl(g)": 0.097, "H2(g)": -0.05}, "left_after_its_purge": {"N*": 11, "O*": 8.8, "Cl*": 3.5}}]}, "simulated_window_up_to_400_°C": {"rev-vdW-DF2": "none", "r²SCAN+rVV10": "none", "optB88-vdW": "none", "RPBE": "none", "agreement": "No functional has one.", "rev-vdW-DF2, if every adsorbate crowds every other": "none", "rev-vdW-DF2, if the steps whose tops weren't found have no barrier": "none", "rev-vdW-DF2, if a metal atom can join or leave the film with one halogen, as at a kink": "none", "self-limited growth, without the window's other conditions": {"rev-vdW-DF2": "none", "r²SCAN+rVV10": "none", "optB88-vdW": "400 °C", "RPBE": "none"}}}